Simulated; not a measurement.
{"property": "core-level binding energies and their shifts (XPS)", "surface": "bare Si(111), with adatoms and rest atoms (2×2)", "species": "SiCl4 (silicon tetrachloride), after a reaction on the surface. It is split into Cl3Si (bonded to the surface's Si) and Cl (bonded to the surface's Si). Within the adsorbate 1 Si–Cl bond opened.", "structure_from": "r²SCAN+rVV10 in our DFT code relaxed it, after a search with a learned potential. That search was for the whole adsorbate and met this product on the way, so other products may lie lower, and the barrier to it wasn't calculated. In that functional it lies at -2.34 eV from the clean slab and the free adsorbate.", "series": ["Core levels of the products of the adsorption of the chlorosilanes on bare Si(111), with adatoms and rest atoms (2×2), changing the number of Cl", "Core levels of the products of the adsorption of the compounds MCl4 on bare Si(111), with adatoms and rest atoms (2×2), changing the central atom M", "Core levels of the products of the adsorption of SiCl4 on Si(111), changing how the surface is ended"], "slab": "The slab was cut from the bulk crystal, with 3 bilayers, adatoms on T4 sites and an H-capped back. The lowest bilayer and its H are held. Here its cell has 76 Si, 12 H and 4 Cl in all, on 1.54 nm², which makes 0.65 of the added species per nm². The (2×2) pattern is a model of the real face's larger 7×7 reconstruction.", "definition": "A binding energy is the energy that takes one electron out of that atom's core shell, with the other electrons relaxed and the nuclei held, as in the main line of an X-ray photoelectron spectrum (XPS). It counts from the clean face's vacuum level, with the substrate's own lines held where they are on the clean face, as spectra are aligned in practice. A measured spectrum counts from the sample's Fermi level, and so lies several eV lower, so it's the distances between the lines here, the substrate's included, that compare with one. A shift is this line less the other, so that a positive one is a higher binding energy. Its initial-state part is the change in the depth of the shell's Kohn–Sham level without a hole, and its final-state part is the rest, which is negative where the hole is better screened. Satellites, multiplets and vibrations are left out.", "method": "Plane-wave PAW DFT in VASP 6.6.1, in r²SCAN, HSE06 and PBEsol, all on that one structure, with a cutoff of 450 eV, real-space projectors, Gaussian smearing of 0.05 eV, a shifted 2×2 mesh, and the Coulomb kernel cut off across the vacuum. The PAW files are Si_GW, H and Cl_GW. Each energy is the difference of two self-consistent total energies, with and without the hole (ΔSCF). The hole is spherical and has no spin, and the rest of the core is frozen. The runs have no spin. The electron leaves the slab. Our own classical correction turns the thin slab, with a hole in every cell, into a thick solid with one hole. It treats the hole as a charge in a layered dielectric (after Komsa and Pasquarello, Phys. Rev. Lett. 110, 095505, 2013), whose permittivity is the slab's own answer to a field in r²SCAN. With a hole the bands' fillings are held, with few or no empty bands, so VASP's warnings of too few bands and of their order are expected. The energy is minimised until a step gains under 3 meV, or for at most 16 steps (twice, if those still gain over 30), in PBEsol from the ground state's orbitals, and then in each other functional from the last one's. That aims at the state which grows out of the ground state, though where the hole pulls an empty level down, electrons can drift into it. HSE06 took one point of that mesh, plus r²SCAN's change from there to the whole mesh. Charges are Bader's, from critic2, and count the hole's own. They're only a rough guide to a shift, since a hole makes its atom's basin swell, and the border between two atoms of one element moves easily. So a species' gain of Bader electrons overstates what the hole draws from the slab, most of all where its atom is bonded to the surface. A bond here is a distance within about 0.4 Å of the sum of two covalent radii.", "scale": "The calculation gives only differences, so each functional is made to match one measured line of each element, which no shift depends on: Si 2p3/2 at 107.1 eV in SiH4 gas (our estimate from the 107.3 eV that Ozaki et al., 2016 give for Si 2p, which we take for the doublet's centre); Cl 2p3/2 at 207.39 eV in HCl gas (as given by Beach, 1985).", "known_errors": "Our lab check was on bare and ended faces of Si, Ge, diamond and SiC, small organic molecules on Si and Ge, and bare III–V faces. r²SCAN missed 31 measured shifts between two lines of one element in one sample by 0.12 eV on average, or 25% of their mean size (HSE06 by 0.12 eV and PBEsol by 0.14 eV), and by 0.6 at most, and had the right sign in 24 of the 25 of 0.2 eV or more. It missed 6 distances between lines of unlike elements by 0.17 eV on average, or 0.06% (HSE06 by 0.16 eV and PBEsol by 0.24 eV), and by 0.3 at most. In a change of those from one species or surface to another it missed by 0.23 eV, or 25% of the changes' mean size. That met our own marks. It had no case like this one, with such a species on this sort of substrate, so these values' errors may be larger. On the molecules by which we chose the PAW files, r²SCAN's shifts differed on average from those of all-electron PySCF, whose whole core relaxes, by 0.18 eV for Si (7%; 6 molecules; 0.11 eV in the final-state part alone) and 0.09 eV for Cl (3%; 7 molecules; 0.03 eV in the final-state part alone). In tests on a few insulators and semiconductors, a line moved by 0.03 eV on average and 0.16 at most with the holes twice as far apart, at the same coverage (21 holes, in PBEsol); by 0.03 eV on average and 0.10 at most with a thicker slab (9 holes, in PBEsol); by 0.01 eV on average and 0.08 at most with a finer k-mesh (15 holes, in PBEsol); by 0.03 eV on average and 0.13 at most with a cutoff of 600 eV and exact projectors (9 holes, in r²SCAN). No shift of a surface species from a free molecule was checked against measurements, and such a one also has the error of the face's vacuum level. The lines are for this coverage, and include the field of the species in the other cells. In three PBEsol tests outside metals, a quarter of the coverage moved a line by 0.14 to 0.37 eV, or 14 to 27% of the species' change to the vacuum level. A line also depends on its structure: bonds 0.02 Å shorter moved one molecule's Hf 4f by 0.22 eV.", "substrate": {"about": "Its own lines are of a hole on one atom near the clean slab's middle, which is only 4 Å under its outermost atoms, moved by their initial-state shifts to the mean of that element's atoms there.", "binding_energy_eV": {"Si 2p3/2": {"r²SCAN": 104.08, "HSE06": 104.1, "PBEsol": 104.23}}, "electronic_permittivity_in_the_slab's_middle_in_r²SCAN": 14.0, "change_of_the_vacuum_level_from_the_clean_face's_in_r²SCAN_eV": 0.25}, "lines": [{"line": "Si 2p3/2", "atom": "Si1", "which_is": "Si in Cl3Si, bonded to 3 Cl, and to Si of the surface", "atoms_like_it_with_itself": 1, "bond_lengths_ang": {"Cl": [2.05, 2.05, 2.05], "surface Si": [2.34]}, "height_over_the_clean_face's_outermost_heavy_atom_ang": 1.2, "binding_energy_eV": {"r²SCAN": 107.28, "HSE06": 107.34, "PBEsol": 107.11}, "shifts": [{"from": "the substrate's own line", "eV": {"r²SCAN": 3.21, "HSE06": 3.23, "PBEsol": 2.89}, "initial-state_part_in_r²SCAN_eV": 2.24, "final-state_part_in_r²SCAN_eV": 0.97}, {"from": "free SiCl4's Si bonded to 4 Cl", "eV": {"r²SCAN": -2.92, "HSE06": -2.94, "PBEsol": -2.87}, "initial-state_part_in_r²SCAN_eV": -0.85, "final-state_part_in_r²SCAN_eV": -2.07}], "in_r²SCAN": {"bader_charge_without_and_with_the_hole_e": [1.86, 1.34], "species'_gain_of_bader_electrons_with_the_hole": 0.54, "correction_for_the_hole's_images_already_included_eV": 2.1}}, {"line": "Cl 2p3/2", "atom": "Cl2", "which_is": "Cl, bonded to Si of the surface", "atoms_like_it_with_itself": 1, "bond_lengths_ang": {"surface Si": [2.07]}, "height_over_the_clean_face's_outermost_heavy_atom_ang": 2.3, "binding_energy_eV": {"r²SCAN": 203.7, "HSE06": 203.62, "PBEsol": 203.68}, "shifts": [{"from": "free SiCl4's Cl bonded to Si", "eV": {"r²SCAN": -3.02, "HSE06": -3.1, "PBEsol": -3.01}, "initial-state_part_in_r²SCAN_eV": -0.77, "final-state_part_in_r²SCAN_eV": -2.25}], "in_r²SCAN": {"bader_charge_without_and_with_the_hole_e": [-0.75, -0.03], "species'_gain_of_bader_electrons_with_the_hole": 0.25, "correction_for_the_hole's_images_already_included_eV": 2.15}}, {"line": "Cl 2p3/2", "atom": "Cl3", "which_is": "Cl in Cl3Si, bonded to Si", "atoms_like_it_with_itself": 3, "bond_lengths_ang": {"Si": [2.05]}, "height_over_the_clean_face's_outermost_heavy_atom_ang": 2.0, "binding_energy_eV": {"r²SCAN": 204.63, "HSE06": 204.58, "PBEsol": 204.57}, "shifts": [{"from": "free SiCl4's Cl bonded to Si", "eV": {"r²SCAN": -2.08, "HSE06": -2.14, "PBEsol": -2.13}, "initial-state_part_in_r²SCAN_eV": -0.24, "final-state_part_in_r²SCAN_eV": -1.84}], "in_r²SCAN": {"bader_charge_without_and_with_the_hole_e": [-0.74, -0.01], "species'_gain_of_bader_electrons_with_the_hole": 0.33, "correction_for_the_hole's_images_already_included_eV": 2.19}}, {"line": "Si 2p3/2", "atom": "Si4", "which_is": "surface Si bonded to 3 Si, and to Si of the species", "atoms_like_it_with_itself": 1, "bond_lengths_ang": {"Si": [2.34, 2.34, 2.34], "species Si": [2.34]}, "height_over_the_clean_face's_outermost_heavy_atom_ang": -1.1, "binding_energy_eV": {"r²SCAN": 104.28, "HSE06": 104.35, "PBEsol": 104.41}, "shifts": [{"from": "the substrate's own line", "eV": {"r²SCAN": 0.21, "HSE06": 0.24, "PBEsol": 0.18}, "initial-state_part_in_r²SCAN_eV": 0.03, "final-state_part_in_r²SCAN_eV": 0.18}], "in_r²SCAN": {"bader_charge_without_and_with_the_hole_e": [0.29, -1.53], "correction_for_the_hole's_images_already_included_eV": 1.89}}, {"line": "Si 2p3/2", "atom": "Si5", "which_is": "surface Si bonded to 3 Si, and to Cl of the species", "atoms_like_it_with_itself": 1, "bond_lengths_ang": {"Si": [2.46, 2.46, 2.46], "species Cl": [2.07]}, "height_over_the_clean_face's_outermost_heavy_atom_ang": 0.2, "binding_energy_eV": {"r²SCAN": 105.09, "HSE06": 105.14, "PBEsol": 105.13}, "shifts": [{"from": "the substrate's own line", "eV": {"r²SCAN": 1.02, "HSE06": 1.04, "PBEsol": 0.9}, "initial-state_part_in_r²SCAN_eV": 1.01, "final-state_part_in_r²SCAN_eV": 0.01}], "in_r²SCAN": {"bader_charge_without_and_with_the_hole_e": [0.74, -0.18], "correction_for_the_hole's_images_already_included_eV": 1.87}}], "agreement_of_the_functionals": {"shifts_whose_sign_they_agree_on": 6, "shifts_whose_sign_they_disagree_on": 0, "their_mean_span": "0.13 eV, or 6% of the shifts' mean size"}, "clean_face's_top_atoms'_binding_energies_in_r²SCAN_eV": ["Si bonded to 4 Si, 0.0 Å deep: 104.58", "Si bonded to 3 Si, 0.7 Å deep: 103.16", "Si bonded to 4 Si, 1.3 Å deep: 104.15", "Si bonded to 4 Si, 1.8 Å deep: 104.14"], "structure": {"about": "In Å, with z along the outward normal. The atoms with lines are numbered, and the rest of the species and the slab's nearest atoms follow.", "cell_ang": [[13.315, 0.0, 0.0], [-6.657, 11.531, 0.0], [0.0, 0.0, 23.0]], "atoms": ["Si1 0.00 0.00 0.00", "Cl2 2.24 -3.88 1.08", "Cl3 -0.96 -1.64 0.76", "Si4 0.01 -0.02 -2.34", "Si5 2.23 -3.87 -0.99", "Cl -0.96 1.66 0.74", "Cl 1.90 0.01 0.76", "Si -1.08 -1.97 -3.04", "Si -1.10 1.91 -3.06", "Si 2.24 -0.05 -3.04", "Si 3.26 -2.13 -2.39", "Si 0.22 -3.89 -2.39", "Si 3.24 -5.61 -2.40", "Si 2.23 -3.86 -3.62"]}, "run_times": ["the ground state of a slab in VASP, in PBEsol and then r²SCAN, with its answer to a field (92 atoms): 645 s on 16 vCPUs (Intel Xeon).", "the ground state of a slab in VASP, in PBEsol and then r²SCAN and then HSE06 (92 atoms): 1,268 s on 16 vCPUs (AMD EPYC).", "a core hole of a slab in VASP, in PBEsol and then r²SCAN, 5 runs (92 atoms): 383 to 544 s each on 16 vCPUs (AMD EPYC, Intel Xeon).", "a core hole of a slab in VASP, in PBEsol and then r²SCAN and then HSE06, 5 runs (92 atoms): 587 to 692 s each on 16 vCPUs (AMD EPYC, Intel Xeon)."]}